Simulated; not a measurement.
{"formula": "C18H18O4S2", "space_group": "C2", "property": "spin–orbit splittings at the band edges", "method": {"name": "r²SCAN with spin–orbit coupling", "program": "dft", "known_error": "In our tests on 11 semiconductors with no atom heavier than tellurium, r²SCAN's split-off energies were typically 5% under the measured ones (in Carrier and Wei, arXiv:cond-mat/0403409), while its gaps are usually too narrow, and its spin splittings have had only one test against measurement (Sakano et al., arXiv:1205.3005)."}, "notes": ["The bands, and so the gap, were made self-consistent with spin–orbit coupling, with no atom moved.", "Coordinates of k are in the reciprocal axes of the conventional cell.", "The remaining notes are on the crystal's structure and ground state.", "In a crystal of molecules, the gap in r²SCAN+rVV10 was typically 35 to 45% narrower than by G₀W₀ in our tests."], "structure": {"cell": {"a": 14.954, "b": 5.077, "c": 12.361, "beta": 121.04}, "sites": [["C", "4c", 0.0437, 0, 0.2656], ["C", "4c", 0.0586, 0.2591, 0.5274], ["C", "4c", 0.0747, 0.1845, 0.2091], ["C", "4c", 0.1171, 0.8212, 0.3498], ["C", "4c", 0.1496, 0.7259, 0.0189], ["C", "4c", 0.1776, 0.1947, 0.2355], ["C", "4c", 0.2063, 0.3886, 0.1701], ["C", "4c", 0.2195, 0.827, 0.3777], ["C", "4c", 0.2473, 0.5138, 0.6778], ["H", "4c", 0.0362, 0.9943, 0.7555], ["H", "4c", 0.0194, 0.3255, 0.1425], ["H", "4c", 0.0758, 0.2831, 0.4523], ["H", "4c", 0.0904, 0.07, 0.5738], ["H", "4c", 0.0947, 0.6753, 0.3954], ["H", "4c", 0.0838, 0.8606, 0.9763], ["H", "4c", 0.156, 0.6237, 0.9456], ["H", "4c", 0.2223, 0.8293, 0.0812], ["H", "4c", 0.227, 0.182, 0.5571], ["O", "4c", 0.1265, 0.5412, 0.0894], ["O", "4c", 0.2065, 0.908, 0.8144], ["S", "4c", 0.1173, 0.5234, 0.642]], "relaxed_in": "r²SCAN+rVV10", "starting_structure": "a measured one from the Crystallography Open Database"}, "values": {"r²SCAN_gap_without_the_coupling_eV": 2.67, "r²SCAN_gap_with_the_coupling_eV": 2.67, "valence_top_at": "zone-boundary point k = (0.5, 0.5, −0.5)", "conduction_bottom_at": "near k = (0.29, 0, −0.37)", "valence_spin_splitting_meV": 0, "valence_spin_splitting_coefficient_α_eV_Å": "under 0.05", "conduction_spin_splitting_meV": 0}, "ground_state": {"method": "r²SCAN+rVV10", "program": "dft", "energy_above_hull_meV_per_atom": 179, "magnetic_order": "none"}, "notes_on_the_results": {"notes": ["Without the coupling, neither edge is a threefold level that lies clear of the other bands, so no split-off energy is given.", "Spins at the valence edge: the band's two branches lie within 1 meV of each other. Near the zone-boundary point k = (0.5, 0.5, −0.5) they have no splitting that is linear in k, or one with a coefficient under 0.05 eV Å. The fit gives about 0.005, which is too small to be resolved here.", "Spins at the conduction edge: the band's two branches lie within 1 meV of each other. The edge lies 0.192 Å⁻¹ from Γ, where time reversal makes them meet, and 11 meV lower than the band there. That is more than the splitting, so the edge has been moved by something else, and no linear coefficient describes it.", "The remaining notes are on the crystal's structure and ground state.", "Its volume ends 8% smaller than in the measured structure from which it began. The calculation leaves out thermal and zero-point expansion."]}, "run_times": {"this_property": ["r²SCAN single point (42 atoms, 30 k-points): 18 s on 4 vCPUs (AMD EPYC).", "r²SCAN single point (42 atoms, 108 k-points): 20 s on 16 vCPUs (Intel Xeon).", "r²SCAN single point with band energies, 3 runs (42 atoms, 30 k-points): from 9 s (bands at 33 k-points) to 17 s (bands at 10 k-points) on 16 vCPUs, summing to 43 s.", "r²SCAN+SOC single point with band energies (42 atoms, 30 k-points, with a search for the band edges over many further k-points): 79 s on 16 vCPUs (AMD EPYC).", "Together these used 39 vCPU-minutes."]}}